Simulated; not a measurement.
{"formula": "LaPd3", "space_group": "Pm-3m", "property": "relaxed structure and ground state", "method": {"name": "SCAN", "program": "VASP 6.6.1", "in_general": "The crystal is relaxed with density functional theory in VASP, a plane-wave PAW code, using SCAN, a meta-GGA functional, with spin. DFT starts from a learned potential's guess (PET-MAD or PET-OMat) where that lies near the starting structure, and from the starting structure too where the guess goes far. A few collinear magnetic orders are tried wherever a moment survives, and the relaxation keeps the starting symmetry unless such an order lowers it. All this is at 0 K, for perfectly ordered crystals, without zero-point energy, spin–orbit coupling, a Hubbard U or long-range dispersion forces. VASP gives the energies, forces and stresses, and our own optimiser moves the atoms and the cell, with the stress corrected for the finite cutoff."}, "structure": {"cell": {"a": 4.186}, "sites": [["La", "1a", 0, 0, 0], ["Pd", "3c", 0, 0.5, 0.5]], "relaxed_in": "SCAN", "starting_structure": "a measured one from the Crystallography Open Database", "before_relaxation": {"space_group": "Pm-3m", "cell": {"a": 4.228}, "sites": [["La", "1a", 0, 0, 0], ["Pd", "3c", 0, 0.5, 0.5]]}}, "values": {"volume_Å3_per_atom": 18.33, "density_g_per_cm3": 10.38, "formation_energy_eV_per_atom": -0.823, "band_gap_eV": 0.0, "magnetic_order": "none"}, "measured": ["Measured at an unlisted temperature: a = 4.228 Å (Croft and Levine, Journal of Applied Physics 53, 2122, 1982; COD 1523422). The relaxed volume is 3.0% smaller."], "notes_on_the_results": {"notes": ["Relaxed LaPd₃: space group Pm-3m, 4 atoms in the primitive cell, 18.33 Å³ per atom, 10.38 g/cm³", "Neighbours: La has 12 Pd at 2.96 Å [cuboctahedron]. Pd has 4 La at 2.96 Å and 8 Pd at 2.96 Å [cuboctahedron].", "Formation energy: −0.823 eV per atom, from double hcp La (space group P6_3/mmc) and fcc Pd (space group Fm-3m, ferromagnetic in SCAN, unlike the real metal).", "Magnetism: no moments. No lower state came from starting with parallel spins.", "Band gap (SCAN): none, so it is a metal. The density of states at the Fermi level, averaged over about 0.1 eV, is 0.23 per eV per atom."]}, "run_times": {"this_calculation": ["VASP, SCAN single point, 3 runs (4 atoms, light settings): from 64 s (500 k-points) to 1.7 min (500 k-points, spin-polarised) on 4 vCPUs (Intel Xeon), summing to 4.0 min.", "The learned potential PET-OMat, finite-difference Hessian to precondition DFT's relaxation, 2 runs (4 atoms): 12 s each on 4 vCPUs (AMD EPYC).", "VASP, SCAN relaxation (4 atoms, 256 k-points, 3 steps): 3.8 min on 4 vCPUs (Intel Xeon).", "VASP, SCAN relaxation (4 atoms, 1,458 k-points, 3 steps): 3.8 min on 16 vCPUs (Intel Xeon).", "VASP, SCAN single point with band energies (4 atoms, 686 k-points, bands at 78 k-points): 5.4 min on 4 vCPUs (Intel Xeon).", "Together these used 1.9 vCPU-hours."]}}